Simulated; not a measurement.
{"formula": "Cs3CdCl5", "space_group": "I4/mcm", "property": "effective masses", "method": {"name": "r²SCAN+rVV10 without spin–orbit coupling or phonons, as the bare bands' conductivity masses, averaged over each edge's carriers at 300 K", "program": "The DFT code and BoltzTraP2 26.3.1", "known_error": "We have no test on bands as narrow as its holes', whose masses depend strongly on the functional, and whose real carriers often hop as small polarons, while in our tests the electrons' masses of 12 semiconductors were 8% off HSE06's."}, "notes": ["A carrier's mass is the harmonic mean over directions.", "The distance to the next band is the least at one k-point, among the states within 0.1 eV of the edge.", "Spin–orbit coupling splits a degenerate valence top, and can make the holes' density-of-states mass lighter.", "Values are capped at 50 mₑ. A heavier mass is only rough, and the interpolation's noise can make it far too light.", "The remaining notes are on the crystal's structure and ground state.", "The gap of a halide in r²SCAN+rVV10 is typically 25 to 35% too narrow, by our tests."], "structure": {"cell": {"a": 9.035, "c": 15.183}, "sites": [["Cs", "4a", 0, 0, 0.25], ["Cs", "8h", 0.156, 0.656, 0], ["Cd", "4b", 0, 0.5, 0.25], ["Cl", "4c", 0, 0, 0], ["Cl", "16l", 0.1532, 0.6532, 0.3479]], "relaxed_in": "r²SCAN+rVV10", "starting_structure": "a calculated one from the Materials Cloud three-dimensional crystals database, as copied in the data set Massive Atomic Diversity"}, "values": {"electron_mass_mₑ": 0.57, "electron_masses_by_direction_mₑ": {"in the ab plane": 0.59, "along c": 0.53}, "electron_density_of_states_mass_mₑ": 0.55, "effective_density_of_conduction_states_at_300_K_per_cm3": 1e+19, "conduction_bottom_at": "Γ", "distance_to_the_next_conduction_band_eV": 0.8, "hole_mass_mₑ": 3.9, "hole_masses_by_direction_mₑ": {"in the ab plane": 2.6, "along c": "over 50"}, "hole_density_of_states_mass_mₑ": 15, "effective_density_of_valence_states_at_300_K_per_cm3": 1.5e+21, "valence_top_at": "Γ", "distance_to_the_next_valence_band_eV": 0.0}, "ground_state": {"method": "r²SCAN+rVV10", "program": "dft", "energy_above_hull_meV_per_atom": 28, "magnetic_order": "none"}, "notes_on_the_results": {"notes": ["Holes, whose edge lies at Γ: 2.63 mₑ in the ab plane and 84 along c, with a harmonic mean of 3.88. Their density-of-states mass, with all bands and valleys, is 15.0 mₑ. Two bands meet at the edge."]}, "run_times": {"this_property": ["r²SCAN+rVV10 single point with band energies, 5 runs (18 atoms, 16 k-points): from 7 s (bands at 18 k-points) to 61 s (bands at 320 k-points) on 16 vCPUs (AMD EPYC), summing to 3.1 min.", "r²SCAN+rVV10 single point with band energies (18 atoms, 16 k-points, bands at 1 k-point): 10 s on 4 vCPUs (AMD EPYC).", "BoltzTraP2, band interpolation and Boltzmann transport (18 atoms, 7 bands, 355 irreducible k-points): 4 s on 4 vCPUs (Intel Xeon).", "Together these used 51 vCPU-minutes."]}}